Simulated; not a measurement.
{"formula": "PbIBr", "space_group": "Pnma", "property": "lattice thermal conductivity", "of": {"temperature_K": 300}, "method": {"name": "the phonons' Boltzmann equation with three-phonon, four-phonon and isotope scattering, and wave-like tunnelling between branches, on forces from r²SCAN+rVV10", "program": "The DFT code, phono3py 4.13 and FourPhonon 1.3, with our own scripts for the force constants", "known_error": "In our tests near 300 K, some in PBEsol, crystals that were too anharmonic for this method or had imaginary modes came out at 0.3 to 4 times the measured value."}, "notes": ["I and Br are ordered here on sites with like surroundings, over which a real sample may mix them at random. The conductivity is the ordered model's. Scattering by disorder is left out, so the disordered alloy's may be several times lower, above all where it mixes unlike masses.", "Wavevectors q are in the reciprocal axes of the conventional cell.", "The vibrations are calculated without spin–orbit coupling, which can shift them with such heavy atoms.", "The remaining notes are on the crystal's structure and ground state.", "Without spin–orbit coupling, the gap in r²SCAN+rVV10 of a halide of Tl or Pb is typically about 10% too narrow.", "With spin–orbit coupling a gap in r²SCAN+rVV10 is usually too narrow, so it needn't be nearer the real one than the gap without."], "caution": "Some of these results are doubtful; see the notes after them.", "values": {"conductivity_W_per_m_K": null}, "structure": {"cell": {"a": 8.664, "b": 4.443, "c": 10.485}, "sites": [["Pb", "4c", 0.1639, 0.25, 0.1546], ["I", "4c", 0.0004, 0.25, 0.6708], ["Br", "4c", 0.3428, 0.25, 0.4464]], "relaxed_in": "r²SCAN+rVV10", "starting_structure": "a calculated one from the Materials Project"}, "ground_state": {"method": "r²SCAN+rVV10", "program": "dft", "energy_above_hull_meV_per_atom": 0, "magnetic_order": "none"}, "notes_on_the_results": {"notes": ["The conductivity isn't settled, since at 300 K the calculated widths of its phonons are on average 8.8% of their frequencies, and we trust this perturbation theory only up to 8%. The fitted force constants give no imaginary phonon.", "The solution itself came to 0.31 W/(m K), as a mean over directions. That and the figures below may be far off, and count as no values. In our tests, crystals that were too anharmonic mostly came out at 0.4 to 0.9 times their measured conductivities, but CuI at 4 times. The force constants were fitted to the forces in 118 randomly displaced supercells, with Born charges found by perturbation theory with r²SCAN.", "By direction, the solution came to 0.25 W/(m K) along a, 0.43 along b and 0.24 along c.", "The heat capacity is 1.22 MJ/(m³ K). In displacements as large as classical thermal motion's, the cubic forces are 24% of the harmonic ones. The strongest bonds set that figure, which says little of a loosely held atom. Over all the modes, most of which carry little heat, the phonons' widths are on average 8.8% of their frequencies. Four-phonon collisions make 20% of the scattering of those that carry the heat.", "Half of the heat is carried by phonons below 17 cm⁻¹, and nine tenths below 68, in a spectrum that reaches 144. Half is carried by free paths of over 7.2 nm, in modes that hold 0.78% of the heat capacity. Half is carried by phonons that are faster than 1.1 km/s, and half by those that live longer than 6.3 ps. These medians follow whichever modes still carry the heat, so more scattering can raise them.", "By frequency, in steps of 10 cm⁻¹ from zero, the shares of the heat are 23, 33, 11, 10, 7, 4, 2, 3, 1 and 2%, with 3% above 100. By branch, counted from the lowest at each wavevector, the first 6 carry 24, 21, 20, 2, 2 and 2%, and the other 30 together 28%.", "These are the 8 modes with the largest shares of the heat on this mesh of 735 wavevectors, each with its number of equivalent wavevectors, its frequency, speed and lifetime, and their joint share: branch 3 at q = (0, 1/15, 0), ×2, 12 cm⁻¹, 2.3 km/s, 32 ps, 4.4%; branch 3 at q = (0, 1/15, 1/7), ×4, 17 cm⁻¹, 2.3 km/s, 11 ps, 2.4%; branch 1 at q = (0, 1/15, 1/7), ×4, 7 cm⁻¹, 1.1 km/s, 46 ps, 2.3%; branch 1 at q = (1/7, 1/15, 0), ×4, 9 cm⁻¹, 1.2 km/s, 32 ps, 2.2%; branch 2 at q = (0, 1/15, 0), ×2, 8 cm⁻¹, 1.6 km/s, 32 ps, 2.2%; branch 2 at q = (0, 0, 1/7), ×2, 7 cm⁻¹, 1.5 km/s, 40 ps, 2.1%; branch 2 at q = (1/7, 1/15, 1/7), ×8, 11 cm⁻¹, 1.2 km/s, 16 ps, 2.1%; branch 1 at q = (0, 0, 1/7), ×2, 6 cm⁻¹, 1.2 km/s, 57 ps, 1.9%. The modes nearest Γ also stand for the longer waves that the mesh misses, so their shares, and those of the lowest frequencies, depend on the mesh. The four-phonon rates are sampled at random, so the lifetime and share of a mode that is scattered mostly that way can be far off.", "It would be 17% higher without four-phonon scattering, the same with one isotope of each element, and the same by relaxation times, which treat every collision as resisting the flow. Tunnelling between modes gives 36% of it, or 0.11 W/(m K), which is left out of the shares of the heat above. Our own correction for the longest sound waves, which phono3py's mesh samples poorly, gives 9% of the conductivity. In grains of 100 nm, whose walls scatter every phonon, it is 0.28 W/(m K), or 90% as much. That includes 0.11 W/(m K) of tunnelling, which was calculated again with the walls' scattering added to the modes' widths. Of the heat in those grains, tunnelling aside, half is carried below 21 cm⁻¹ and nine tenths below 74, and the lowest three branches carry 59%. With tunnelling, the conductivity within such a grain is 0.23 W/(m K) along a, 0.39 along b and 0.22 along c. Tunnelling isn't calculated again for the mean values without four-phonon scattering and with one isotope of each element, but is held at 0.11 W/(m K).", "By the fitted force constants, the lowest optical mode at Γ is 25 cm⁻¹, moving the atoms mostly along b, with 96% of its kinetic energy on Pb; and the lowest mode of the waves that double the cell, at q = (0, 0, 1/2), is 17 cm⁻¹, moving the atoms mostly along a, with 60% of its kinetic energy on Pb, 27% on I and 14% on Br. Under 40 cm⁻¹ the fit can be off by tens of cm⁻¹, and can hide a weak instability. A mode can be low because its atoms are heavy, so these shares needn't show which atom is held most loosely.", "At 300 K its phonons are strongly damped. Heat then also shifts their frequencies, which is left out, and can change the value by a third or more.", "A separate calculation of its harmonic spectrum, by frozen waves, found no imaginary mode at its own wavevectors."]}, "run_times": {"this_property": ["Drawing of randomly displaced supercells: 1 s on 4 vCPUs (AMD EPYC).", "r²SCAN+rVV10 single point, 122 runs: from 8 s (36 atoms, 4 k-points) to 31 s (60 atoms, 2×2×2 k-mesh) on 16 vCPUs (AMD EPYC), summing to 33 min.", "r²SCAN DFPT permittivity and Born charges with their ground state (12 atoms, 40 k-points, further k-points of its own for the field's response): 29 s on 4 vCPUs (AMD EPYC 9R05).", "phono3py and FourPhonon, phonon Boltzmann transport with three-phonon scattering and randomly sampled four-phonon processes, after a fit of force constants to given forces (12 atoms, 735 three-phonon q-points): 4.5 min on 16 vCPUs (AMD EPYC).", "Together these used 10 vCPU-hours."]}}